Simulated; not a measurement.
{"formula": "SrSeO3", "space_group": "P2_1/c", "property": "point defect", "of": {"defect": "Fe on Sr's site"}, "method": {"name": "r²SCAN+rVV10 supercell at one k-point, searched from several starting structures in PBEsol, corrected for its size, and set against HSE06's band edges", "program": "VASP 6.6.1, with our DFT code for the band edges and the permittivity, and pydefect 0.10.1 for the correction", "known_error": "Twenty-nine levels of Ti to Cu, nearly all in tetrahedral semiconductors, were 0.2 eV from measured ones on average, but both in gaps of over 3.5 eV were 0.8 too high; formation energies were 0.5 eV off for Schottky and Frenkel pairs, nearly all in halides, and a like calculation of neutral oxygen vacancies was 0.8 eV off."}, "notes": ["Charges from +4 to −4 were calculated, in a supercell of 80 atoms whose images lie 11.4 Å apart. There, at one mean-value k-point, away from Γ, VASP relaxed 56 defect structures with PBEsol, and then, with r²SCAN+rVV10, the best at each charge that the defect held. A relaxation stops, often at its first step in the second functional, once it is predicted to gain under 4 meV more in the first or 8 meV in the second, and that gain is counted. One that runs out of steps may have up to 50 meV left. The size correction (after Kumagai and Oba) uses a static permittivity of 9.1 to 16.7 by axis.", "An electron that might trap itself beside it wasn't sought. Only the nearest neighbours are listed, so longer bonds may be left out.", "The remaining notes are on the crystal's structure and ground state.", "The gap in r²SCAN+rVV10 is typically 20 to 30% too narrow, by our tests."], "caution": "Some of these results are doubtful; see the notes after them.", "values": {"stable_charges": null, "transition_levels": null, "formation_energy_with_fermi_level_at_valence_band_top_eV": null, "formation_energy_with_fermi_level_in_mid_gap_eV": null}, "structure": {"cell": {"a": 5.706, "b": 6.486, "c": 8.132, "beta": 95.38}, "sites": [["Sr", "4e", 0.1454, 0.215, 0.1746], ["Se", "4e", 0.3424, 0.6927, 0.0823], ["O", "4e", 0.0966, 0.6584, 0.5973], ["O", "4e", 0.3539, -0.0628, 0.7657], ["O", "4e", 0.2296, 0.5087, 0.9479]], "relaxed_in": "r²SCAN+rVV10", "starting_structure": "a calculated one from the Alexandria database"}, "ground_state": {"method": "r²SCAN+rVV10", "program": "our DFT code", "energy_above_hull_meV_per_atom": 71, "magnetic_order": "none"}, "notes_on_the_results": {"notes": ["The band edges are HSE06's, by our DFT code, 5.9 eV apart. Aligned by the mean electrostatic potential, HSE06's valence-band top lies 0.63 eV below r²SCAN+rVV10's, and its conduction-band bottom 0.45 eV above r²SCAN+rVV10's, whose gap is 4.81 eV with the supercell's settings. Unless it is said below, a deep level stays put while those edges move, so its depth changes by that edge's shift.", "The defect's levels aren't settled, since at a charge of +4 the whole cell rearranged. Started from the same rearrangement, the perfect supercell gains nothing that matters in PBEsol, so the rearrangement is the defect's own, and reaches too far for this cell.", "The study goes on without counting those runs of the defect, so none of the numbers below is settled. As the Fermi level rises through the gap, the defect's charge goes from +1 to 0, then −4. (+1/0) lies 1.97 eV above the valence-band top and 3.91 eV below the conduction-band bottom. (0/−4) lies 4.26 eV above the valence-band top and 1.62 eV below the conduction-band bottom. It takes more than one electron at once (negative U), and there the charge −1 lies 0.03 eV higher, −2 lies 0.45 eV higher and −3 lies 0.24 eV higher.", "At a charge of 0, with four unpaired electrons and 94% of the atoms' spin on one Fe, it has 6 O at 2.03 to 3.04 Å, where Sr had 8 O at 2.51 to 3.02 Å (of which 2 O are now 3.52 to 3.61 Å away), and lies 0.5 Å off the site, and one O atom has moved 1.0 Å towards the defect's site. At a charge of +1, with five unpaired electrons and 85% of the atoms' spin on one Fe, it has 6 O at 1.91 to 2.16 Å, where Sr had 8 O at 2.51 to 3.02 Å (of which 3 O are now 3.19 to 3.82 Å away), and lies 0.8 Å off the site, and one O atom has moved 1.4 Å towards the defect's site. At a charge of −4, with four unpaired electrons and 76% of the atoms' spin on one Fe, it has 3 O at 1.75 to 2.06 Å, where Sr had 8 O at 2.51 to 3.02 Å (of which 5 O are now 3.25 to 4.26 Å away), and lies 1.5 Å off the site, and 3 O atoms have moved 1.1 to 1.3 Å off their sites.", "Formation energy, not settled: 2.12 eV with the Fermi level in mid-gap (0.15 eV at the valence-band top and −4.37 eV at the conduction-band bottom), under the conditions of growth that favour the defect most, with chemical potentials, counted from the elements at 0 K, of −2.04 eV for Fe and −5.61 eV for Sr, in equilibrium with elemental Se, solid Sr₂(Se₂O₅)(SeO₃) (structure by analogy) and solid Fe₂O₃ from the Materials Project. Where the energy is below zero, the defect would form until it had moved the Fermi level.", "At a charge of +1 the defect can capture an electron from the conduction-band bottom, which frees 3.91 eV. Its luminescence isn't settled, since its levels aren't, so these numbers are only for information. The atoms then move, by 7.1 amu^½ Å in mass-weighted distance, and give 1.07 eV to phonons, so the emission peaks at 2.85 eV. Of that relaxation, 0.38 eV is the correction for the cell's size, mostly for the ions' polarisation beyond it. The motion and its forces are only those within the cell. By the forces that set off that motion, the phonons' mean energy is 57 meV, and so the Huang–Rhys factor is 19. That makes the band 0.58 eV wide at half its height in the cold, and 0.65 eV at 300 K. The two states' parabolas cross 1.9 eV up, which is the classical barrier to capture without light. Any error in HSE06's gap passes into these energies.", "At a charge of +4 and −4 at least one starting structure didn't settle, or rearranged the whole cell, and is left out. Where Fe has a partly filled d or f shell, its levels are less sure, since r²SCAN misplaces such a shell.", "These further numbers aren't settled. Another state at a charge of +4 isn't counted, since the whole cell rearranged. If it is counted, then by r²SCAN+rVV10's own states, at +4, +3, +2, +1, 0, −1, −2, −3 and −4, (+4/+1) lies 0.03 eV above the valence-band top.", "The remaining notes are on the crystal's structure and ground state.", "The crystal's relaxation moved far from the starting structure.", "The crystal's strongest bonds, judged by their lengths, formed layers before its relaxation, and now form a three-dimensional network.", "The crystal lies 71 meV per atom above another structure of this formula, a measured one (COD 2213989) in space group P2_1/m."]}, "run_times": {"this_property": ["Our DFT code, r²SCAN single point (20 atoms, 36 k-points): 25 s on 4 vCPUs (Intel Xeon).", "Our DFT code, r²SCAN single point (20 atoms, 126 k-points): 17 s on 16 vCPUs (Intel Xeon).", "Our DFT code, r²SCAN single point with band energies (20 atoms, 36 k-points, bands at 94 k-points): 16 s on 16 vCPUs (Intel Xeon).", "Our DFT code, r²SCAN single point with band energies, 2 runs (20 atoms): 23 s (60 k-points, bands at 4 k-points) and 28 s (36 k-points, bands at 10 k-points) on 4 vCPUs (Intel Xeon).", "Our DFT code, HSE06 single point (20 atoms, 24 k-points): 51 s on 16 vCPUs (Intel Xeon).", "Our DFT code, r²SCAN DFPT Γ-point phonons, permittivity and Born charges with their ground state (20 atoms, 36 k-points, further k-points of its own for the field's response): 45 s on 16 vCPUs (Intel Xeon).", "pydefect, finite-size charge corrections, 66 runs: 1 to 4 s each on 4 vCPUs, summing to 2.4 min.", "Its runs, timed or not, include those on the perfect crystal, and any on an element, but not those behind its hull of competing phases."]}}